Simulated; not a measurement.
{"formula": "Rb2CdO2", "space_group": "Pbcn", "property": "dielectric response", "method": {"name": "r²SCAN perturbation theory, at 0 K", "program": "dft", "known_error": "In our tests against measurements, in r²SCAN, electronic permittivities of main-group and closed-shell compounds were typically 4% too high (65 crystals), and static ones under 20 were 4% off (85, mostly measured at room temperature)."}, "notes": ["The indices and the reflectance, at normal incidence, hold well below the gap and above the vibrations, and the polarisability is by Clausius and Mossotti's relation. A single permittivity is a mean over directions, and the single index and the reflectance follow from the mean electronic permittivity. The principal indices are listed lowest first, and the birefringence is their spread.", "Tensors have x along a and y in the plane of a and b, and a Born tensor is that of the atom at its site's listed position, with a row for each direction of the field.", "The listed frequencies are harmonic, at Γ and transverse, with each degenerate set given once. Stability away from Γ wasn't calculated.", "The remaining notes are on the crystal's structure and ground state.", "The gap of an oxide of Zn, Cd, In or tetravalent Sn in r²SCAN is often half the real one."], "caution": "The crystal's structure or ground state is in some doubt; see the notes after the results.", "structure": {"cell": {"a": 10.598, "b": 6.373, "c": 6.272}, "sites": [["Rb", "8d", 0.1556, 0.1103, 0.0991], ["Cd", "4c", 0, 0.5356, 0.25], ["O", "8d", 0.0959, 0.3112, 0.4825]], "relaxed_in": "r²SCAN", "starting_structure": "a calculated one from the Materials Project"}, "values": {"static_permittivity": 10.2, "electronic_permittivity": 3.43, "ionic_permittivity": 6.77, "refractive_index": 1.85, "principal_refractive_indices": [1.785, 1.818, 1.952], "birefringence": 0.168, "reflectance_below_the_gap": 0.089, "electronic_polarisability_Å3_per_formula_unit": 11.3, "static_permittivity_tensor": [[10.0, 0, 0], [0, 9.06, 0], [0, 0, 11.6]], "electronic_permittivity_tensor": [[3.18, 0, 0], [0, 3.31, 0], [0, 0, 3.81]], "born_charges_e": [{"site": "Rb", "mean": 1.19, "tensor": [[1.28, -0.06, -0.06], [-0.13, 1.22, 0.12], [0, 0.08, 1.06]]}, {"site": "Cd", "mean": 1.79, "tensor": [[1.27, 0, -0.13], [0, 1.52, 0], [-0.05, 0, 2.58]]}, {"site": "O", "mean": -2.08, "tensor": [[-1.92, 0.34, 0.04], [0.36, -1.98, -0.16], [-0.03, 0.08, -2.36]]}], "infrared_active_frequencies_cm-1": [26, 50, 72, 74, 74, 92, 98, 105, 105, 123, 134, 197, 210, 218, 277, 307, 323, 365, 407, 423], "permittivity_that_each_adds": [0.72, 0.96, 0.0, 0.06, 0.38, 0.03, 0.0, 0.1, 0.51, 0.28, 0.28, 0.71, 0.05, 0.64, 0.38, 0.96, 0.42, 0.15, 0.14, 0.01], "other_optical_frequencies_cm-1": [40, 49, 52, 55, 66, 72, 75, 79, 81, 85, 86, 90, 99, 102, 102, 112, 114, 120, 121, 134, 161, 176, 183, 189, 191, 197, 255, 294, 308, 320, 324, 330, 409, 412, 417, 432, 436], "highest_polar_longitudinal_frequency_cm-1": 462}, "ground_state": {"method": "r²SCAN", "program": "dft", "energy_above_hull_meV_per_atom": 0, "magnetic_order": "none"}, "notes_on_the_results": {"notes": ["Of the 6.77 that the ions add to the mean permittivity, 0.96 comes from the vibration at 307 cm⁻¹ (kinetic energy 86% O and 14% Cd), 0.96 from that at 50 cm⁻¹ (65% Rb and 28% Cd) and 0.72 from that at 26 cm⁻¹ (48% Rb, 40% Cd and 11% O). The polar vibrations' mean frequency, weighted by what each adds and taken over inverse squares, is 64 cm⁻¹.", "The lowest optical vibration's kinetic energy is 48% Rb, 40% Cd and 11% O, and the highest one's 99% O.", "The structure's symmetry forbids piezoelectricity.", "The remaining notes are on the crystal's structure and ground state.", "Learned potentials relaxed some other structures of this formula and put them higher, and DFT didn't calculate them, so one may still be lower."]}, "run_times": {"this_property": ["r²SCAN DFPT Γ-point phonons, permittivity and Born charges with their ground state (20 atoms, 36 k-points, further k-points of its own for the field's response): 84 s on 16 vCPUs (AMD EPYC)."]}}